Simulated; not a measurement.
{"formula": "Hf3CuBi", "space_group": "C2/m", "property": "Bader charges", "method": {"name": "r²SCAN, with Bader's analysis of the density", "program": "our DFT code", "known_error": "In our tests on over 100 crystals, our DFT code's and VASP's mean charges of an element differed by 0.01 e in the median, and by about 0.3 e at most, in perchlorates, where our DFT code's match a calculation with all the electrons."}, "notes": ["Sites are numbered by element in the order of the structure's list, and are given only where an element's atoms differ by 0.05 e or more.", "A Bader charge is not an oxidation state: in a salt it's usually smaller, and in an alloy it also counts how the atoms share the space.", "Our own script averages the atoms' charges, and gives any maximum of the density on a bond between two like atoms of a non-metal or metalloid to those atoms.", "Electrons between the atoms, as in an electride, count as an atom's unless the density has a maximum there.", "The values leave out spin–orbit coupling."], "structure": {"cell": {"a": 14.7, "b": 3.707, "c": 7.737, "beta": 91}, "sites": [["Hf", "4i", 0.0401, 0, 0.2385], ["Hf", "4i", 0.252, 0, 0.79], ["Hf", "4i", 0.4003, 0, 0.4486], ["Cu", "4i", 0.2084, 0, 0.4335], ["Bi", "4i", 0.3923, 0, 0.0612]], "relaxed_in": "r²SCAN", "starting_structure": "a calculated one from the Alexandria database"}, "values": {"mean_charges_e": {"Hf": 1.01, "Cu": -1.58, "Bi": -1.45}, "charges_of_unlike_sites_e": {"Hf1": 0.96, "Hf2": 1.34, "Hf3": 0.73}, "mean_basin_volumes_Å3": {"Hf": 18.4, "Cu": 18.7, "Bi": 31.5}}, "ground_state": {"method": "r²SCAN", "program": "our DFT code", "energy_above_hull_meV_per_atom": 92, "magnetic_order": "none"}, "run_times": {"this_property": ["Our DFT code, r²SCAN single point with Bader charges (10 atoms, 540 k-points): 39 s on 16 vCPUs (Intel Xeon)."]}}